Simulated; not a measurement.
{"formula": "Li4Pa3NpTe8", "space_group": "R-3m", "property": "Mössbauer parameters", "of": {"nucleus": "237Np"}, "method": {"name": "r²SCAN+rVV10", "program": "dft", "known_error": "In our tests its isomer shifts missed 6 measured ones by 6 mm/s on average, of a range of 92."}, "notes": ["The parameters are for atoms at rest. They are calculated with harder PAW data than usual. Velocities are for the γ ray of 59.54 keV. The coupling is eQVzz, for the ground level's tabulated quadrupole moment Q of +3886 mb (Stone, IAEA, INDC(NDS)-0833, 2021).", "The isomer shift is against NpAl₂, from the density at the nucleus by a straight line that is fitted to the measured shifts of 6 sites. So few sites, of which only one is in a metal, make the known error itself unsure. The one of Np(VI) was missed by 16 mm/s when it was left out of the fit. We haven't compared this nucleus's calculated couplings with measured ones.", "Spin–orbit coupling is left out, which can move the gradients at and beside Pa, Np and Te. In our tests it moved some heavy elements' by next to nothing, and Bi's in Bi₂Se₃ by over half.", "The gradients are those of the magnetic state, whose order, uneven filling of the orbitals or slight distortion can give a site a gradient or an asymmetry that the structure's symmetry forbids.", "The remaining notes are on the crystal's structure and ground state.", "Few compounds of Pa have been made, so a missing competing phase is likelier than usual.", "A partly filled 5f shell has several states in r²SCAN, and a calculation can end in one that is up to 0.1 eV per atom above the lowest, with another gap and another ranking of the magnetic orders.", "The ground state's moments on protactinium and neptunium are the spins alone, without the orbital moments that spin–orbit coupling brings. The real moments on protactinium and neptunium, and their order, may be quite different, or they may vanish.", "With spin–orbit coupling a gap in r²SCAN+rVV10 is usually too narrow, so it needn't be nearer the real one than the gap without.", "r²SCAN+rVV10 can choose the wrong magnetic order, or give one to a crystal that really has none."], "caution": "The crystal's structure or ground state is in some doubt; see the notes after the results.", "values": {"sites": {"Np": {"isomer_shift_mm_per_s": 26, "quadrupole_coupling_mm_per_s": null}}}, "structure": {"cell": {"a": 8.605, "c": 21.553}, "sites": [["Li", "3a", 0, 0, 0], ["Li", "9e", 0.5, 0, 0], ["Pa", "9d", 0.5, 0, 0.5], ["Np", "3b", 0, 0, 0.5], ["Te", "6c", 0, 0, 0.2552], ["Te", "18h", 0.1664, 0.8336, 0.0786]], "relaxed_in": "r²SCAN+rVV10", "starting_structure": "a calculated one from the Alexandria database"}, "ground_state": {"method": "r²SCAN+rVV10", "program": "dft", "energy_above_hull_meV_per_atom": 29, "magnetic_order": "antiferromagnetic"}, "notes_on_the_results": {"notes": ["At Np the calculation gives a quadrupole coupling eQVzz of −13.85 mm/s, from Vzz = −7.08 along c and η = 0, with Vzz in 10²¹ V/m².", "No quadrupole coupling is given as a value, since the f shell may be partly filled, and this calculation can't be relied on for which of its orbitals are filled.", "No hyperfine field is given, since at Np it usually comes mostly from the 5f electrons' orbital moment, which needs spin–orbit coupling.", "The remaining notes are on the crystal's structure and ground state.", "In r²SCAN+rVV10, a gap as narrow as this crystal's is often half the real one, or less."]}, "run_times": {"this_property": ["r²SCAN+rVV10 single point with electric field gradients (32 atoms, 256 k-points, spin-polarised, 800 eV cutoff): 24 min on 32 vCPUs (Intel Xeon)."]}}